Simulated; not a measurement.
{"formula": "CaCrNiP2", "space_group": "I-4m2", "property": "orbital make-up of the electronic states", "method": {"name": "r²SCAN, with Löwdin's projections of the states", "program": "our DFT code", "known_error": "In our tests on 61 crystals, our DFT code and VASP agreed within 0.05 eV on a centre and 1 point on a share nine times in ten, but another choice of orbitals often changes a share by 10 to 60% of itself, and typically moves a centre by 0.1 eV, or by 0.3 for an early metal's d and 0.7 for a metal's p."}, "notes": ["Our DFT code projects the states on free atoms' orbitals, made orthogonal by Löwdin's method, and our own script averages over energy, so counts and shares are approximate.", "A shell's centre is the mean energy of the middle 80% of its filled states, over all its element's atoms, and its marks are the means around their 10% and 90% points. Its count includes its share of the bonds, so a formally empty shell has one too.", "Energies are from the Fermi level, and states are counted down to −12 eV, or −17 for Cr 3d and P 3p. A shell may have gaps between its marks, so its centre is a mean and needn't be a level. Weight in a distant band can pull a mark far out, and the centre too.", "Densities of states are of both spins, and are converged to about 5%, except beside narrow peaks and in dips. Those at the Fermi level are averaged over about 0.1 eV, so beside a steep edge they take in its tail.", "The rest of the states lies in shells that aren't named, such as most elements' outer s, or in no orbital, as between the atoms. Most metals' empty p shells aren't projected on, so their neighbours' counts and shares take in part of that weight.", "The empty d shell of Ca is projected on for the shares, and not for the counts.", "The d shell of Ca is wide enough to take in part of the neighbours' states, so its weight at the Fermi level can be too high.", "The remaining notes are on the crystal's structure and ground state.", "r²SCAN puts the magnetic metals Cr, Fe and Co too low in energy beside many of their compounds, so one that has been made can seem unstable, most of all where that element is among its competing phases.", "r²SCAN can give a metal moments that are too large, or that the real one lacks, and can choose the wrong order."], "structure": {"cell": {"a": 3.774, "c": 11.475}, "sites": [["Ca", "2a", 0, 0, 0], ["Cr", "2c", 0, 0.5, 0.25], ["Ni", "2d", 0, 0.5, 0.75], ["P", "4e", 0, 0, 0.3625]], "relaxed_in": "r²SCAN", "starting_structure": "a calculated one from the Alexandria database"}, "values": {"filled_shells": {"Cr 3d": {"electrons_per_atom": 5.2, "centre_eV": -2.79, "lower_mark_eV": -5.9, "upper_mark_eV": -1.0}, "Ni 3d": {"electrons_per_atom": 8.9, "centre_eV": -2.71, "lower_mark_eV": -4.7, "upper_mark_eV": -1.3}, "P 3p": {"electrons_per_atom": 4.1, "centre_eV": -4.27, "lower_mark_eV": -6.0, "upper_mark_eV": -1.5}}, "states_at_the_fermi_level_per_eV_per_atom": 0.25, "mean_states_per_eV_per_atom_in_ranges_from_the_fermi_level": {"−1.5 to 0 eV": 0.46, "−0.3 to 0 eV": 0.2, "0 to 0.3 eV": 0.43, "0 to 1.5 eV": 0.71}, "shares_at_the_fermi_level_percent": {"Cr 3d": 32, "P 3p": 25, "Ni 3d": 18, "Ca 3d": 13, "the rest": 13}, "states_at_the_fermi_level_per_eV_per_atom_of_its_element": {"Ca 3d": 0.16, "Cr 3d": 0.4, "Ni 3d": 0.23, "P 3p": 0.16}}, "ground_state": {"method": "r²SCAN", "program": "our DFT code", "energy_above_hull_meV_per_atom": 34, "magnetic_order": "ferrimagnetic"}, "notes_on_the_results": {"notes": ["Within 1.5 eV of the Fermi level the density of states, per eV and atom and averaged over about 0.1 eV, is highest (1.08) at +0.50 eV. It stays above half of that from +0.23 to +0.88 eV. Within 1.5 eV of the Fermi level it is lowest (0.19) at −0.20 eV."]}, "run_times": {"this_property": ["Our DFT code, r²SCAN single point with density of states, 2 runs (5 atoms, 10×10×10 k-mesh, 18×18×18 k-mesh for the density of states, spin-polarised): 46 to 53 s each on 16 vCPUs (AMD EPYC).", "Of these, the runs added for the analysis of the shells (methods run: r²SCAN) used 12 vCPU-minutes.", "Of these, the runs added for the analysis of the Fermi level (methods run: r²SCAN) used 14 vCPU-minutes.", "A calculation may also rest on runs that weren't added for it."]}}